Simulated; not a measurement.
{"formula": "NiTi3Sn2(PO4)6", "space_group": "R3", "property": "magnetic ground state among collinear orders", "method": {"name": "r²SCAN+U (U = 2.4 eV on Ni and 1.4 eV on Ti)", "program": "dft", "known_error": "On oxides and halides with a U in our tests, it told rightly whether a magnet has a net moment or is an antiferromagnet in 158 of 184, missed measured ordered moments by 0.3 μB on average, and gave an order to 10 of 11 that really have none. Its competing phases and elements may have used one too. Put on one zero, their energies agreed within 0.13 meV per atom in nine of ten, but about one magnetic run in fifty ended in another state."}, "notes": ["The moments are spins alone, and a site's is that within a sphere whose radius is about 0.4 of its atom's shortest bond.", "The values with spin–orbit coupling rest on a further run, with no atom moved and the spins started along c. All the others leave it out.", "In our tests on oxides of divalent Mn or Ni, the gap in r²SCAN with a U was mostly too narrow, by up to 1.8 eV."], "caution": "Some of these results are doubtful; see the notes after them.", "values": {"magnetic_order": "ferromagnetic", "kind_of_order_is_decided_in_this_method": false, "net_moment_μB_per_formula_unit": 2.0, "magnetisation_T": 0.05, "site_moments_μB": {"Ni": 1.72}, "with_spin_orbit": {"sizes_of_spin_moments_μB": {"Ni": 1.72}, "net_spin_moment_μB_per_formula_unit": 2.0}, "without_it_on_the_same_k_points": {"sizes_of_spin_moments_μB": {"Ni": 1.72}, "net_spin_moment_μB_per_formula_unit": 2.0}}, "structure": {"cell": {"a": 8.331, "c": 23.293}, "sites": [["Ni", "3a", 0, 0, 0.0078], ["Ti", "3a", 0, 0, 0.1949], ["Ti", "3a", 0, 0, 0.4967], ["Ti", "3a", 0, 0, 0.7035], ["Sn", "3a", 0, 0, 0.3338], ["Sn", "3a", 0, 0, 0.877], ["P", "9b", 0.0036, 0.29, 0.0984], ["P", "9b", 0.0523, 0.6715, 0.2675], ["O", "9b", -0.006, 0.8069, 0.5449], ["O", "9b", 0.0644, 0.213, 0.7492], ["O", "9b", -0.0112, 0.8181, 0.2607], ["O", "9b", 0.0887, 0.235, 0.051], ["O", "9b", 0.1788, 0.7281, 0.3195], ["O", "9b", 0.1619, 0.4619, 0.8211], ["O", "9b", 0.1345, 0.4921, 0.1155], ["O", "9b", 0.1883, 0.733, 0.6088]], "relaxed_in": "r²SCAN+U (U = 2.4 eV on Ni and 1.4 eV on Ti)", "starting_structure": "a calculated one from the Materials Project"}, "ground_state": {"method": "r²SCAN+U", "program": "dft", "energy_above_hull_meV_per_atom": 4}, "notes_on_the_results": {"notes": ["The crystal's relaxation moved far from the starting structure.", "The lowest calculated mixture of competing phases rests on the fitted energy of Ni, with which that metal's compounds are usually off by 0.1 eV for each of its atoms, and seldom by over 0.3. Alloys and other metal-rich compounds of Ni are left out in r²SCAN+U, and one of them might lower the mixture.", "The magnetic order is undecided, since the lowest states are too close to rank with confidence. One of them has opposed spins and no net moment, and the values are for another. The spins lie 8.3 Å or more apart and hardly couple, so they would be paramagnetic at all but the lowest temperatures.", "This is the lowest state found from five collinear starts. With the full k-points, and relaxed only where that promised a gain, the best other state, in which the share of Ni–Ni pairs that are opposed is 2/3 at 8.33 Å and 1/3 at 9.13 Å, lies within 0.1 meV per Ni of it."]}}